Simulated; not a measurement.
{"material": "NiAl(110) on CaO(110) (rock salt structure)", "family": "metal films on oxides and halides", "design": {"metal": "NiAl(110)", "substrate": "CaO(110)"}, "interface": "NiAl(110) on CaO(110) (rock salt structure)", "metal_structure": "caesium chloride", "model": "A clean film on a clean face, at 0 K. It is strained to a common cell with at least six of its atoms to a layer, and never to a smaller one or a multiple of that, even where the two lattices match, so it usually meets the face at many different sites. The work of adhesion is the work to part them, or twice the metal's surface energy if that is less. The contact angle follows from it by the Young–Dupré equation.", "method": "r²SCAN+rVV10 with PAW at 450 eV, in the DFT code. The learned potential PET-MAD searched for the face's reconstruction and the film's placing, and DFT relaxed the lowest that it found, with the ceramic's lower half held and the film's outer layers rigid. There is no dipole correction. Each material's crystal and surface energy, and an insulator's band edges, were calculated once beforehand, and aren't among this design's timed runs.", "check_against_measurements": {"summary": "The work of adhesion was compared with published wetting, mostly read at second hand (Harding 1970, Ogino 1973, Li 1992, Gladkikh 2015, and others). Nearly all is of liquid drops, whose works were divided by 0.78, the median ratio of the liquids' measured tensions to the calculated surface energies. On 46 pairs, changes were 0.73 J/m² off, against 0.84 for predicting none, but changes of substrate alone were no better than predicting none, and Fe, Co and Ni on silica came out about 1 J/m² too low. So the least change is supported only for a change of metal. A single contact angle, fitted to all pairs, does better, at 0.60. Pairs that reacted in the laboratory were left out, though some are allowed here, such as Ti on MgO. The angle was not scored, and the height and the barrier are unchecked. Three pairs that were found later, on Y₂O₃ and BaTiO₃, were missed by 0.4 to 0.6 J/m², and leave those figures nearly as they are. Only 16 of the listed crystals were compared, so the rest are unchecked, as are films of Sb, Bi and compounds.", "properties": {"work of adhesion": {"bar": "missed, with an error in a change of 0.73 J/m² where at most 0.45 was allowed, and 73% of signs right where 80% were needed", "least_change_taken_as_resolved": "0.8 J/m²"}}, "failed": {"a work of adhesion's change between two substrates": "an error in a change of 0.68 J/m², against a bar of 0.45 and 0.60 for predicting no change"}}, "warnings": ["The film is perfectly ordered, and none of its elements is let gather at a face. Its contact angle is only formal."], "work_of_adhesion_J_per_m2": 1.62, "work_to_part_J_per_m2": 1.62, "work_to_part_before_sides_relax_J_per_m2": 2.29, "work_to_part_by_PET_MAD_J_per_m2": 1.29, "given_back_as_sides_relax_J_per_m2": {"film": 0.5, "ceramic": 0.17}, "contact_angle_degrees": 101, "metal_surface_energy_J_per_m2": 2.0, "ceramic_surface_energy_mean_of_both_faces_J_per_m2": 1.89, "first_layer_above_highest_ceramic_atom_angstrom": 2.29, "first_layer_to_nearest_ceramic_atom": {"Al–Ca": {"least_angstrom": 2.88, "mean_angstrom": 3.03, "film_atoms": 4, "film_atoms_near_the_least": 4, "near_means_within_angstrom": 0.35}, "Al–O": {"least_angstrom": 1.87, "mean_angstrom": 2.76, "film_atoms": 4, "film_atoms_near_the_least": 2, "near_means_within_angstrom": 0.35}, "Ni–Ca": {"least_angstrom": 2.67, "mean_angstrom": 3.22, "film_atoms": 4, "film_atoms_near_the_least": 1, "near_means_within_angstrom": 0.35}, "Ni–O": {"least_angstrom": 2.38, "mean_angstrom": 3.19, "film_atoms": 4, "film_atoms_near_the_least": 1, "near_means_within_angstrom": 0.35}}, "in_the_top_angstrom_of_a_cell_of_the_bare_face": "1 Ca and 1 O", "area_angstrom2": 48.5, "film_principal_strains": [0.0244, 0.0244], "angle_as_laid_between_film_shortest_in_plane_bond_and_face_shortest_repeat_degrees": 0.0, "k_mesh": [4, 3, 1], "electron_barrier_with_HSE06_edges_eV": 1.82, "ceramic_HSE06_gap_on_its_mesh_eV": 5.31, "barrier_range_over_the_middle_atoms_eV": 0.58, "barrier_definition": "The bulk's HSE06 conduction edge, lined up on the electrostatic potential at the slab's middle atoms, less the slab's r²SCAN+rVV10 Fermi level. The range is the span of those atoms' line-ups. That span is between single sites of a thin, relaxed slab, and isn't the mean's error. In 173 test designs the innermost atoms alone moved the mean by at most about 0.25 eV.", "bulk_HSE06_and_r2SCAN_edges_seconds_on_16_CPUs": 8, "crystals": ["NiAl is indexed in Pm-3m, with a = 2.857 Å, as DFT relaxed it. It started from the Crystallography Open Database's entry 9008802, which PET-MAD relaxed first."], "structure_relaxed_by_PET_MAD": {"cell_angstrom": [[3.38, 4.78, 0.0], [-6.76, 4.78, 0.0], [0.0, 0.0, 26.105]], "elements": ["Ca", "Ca", "Ca", "O", "O", "O", "Ca", "Ca", "Ca", "O", "O", "O", "Ca", "Ca", "Ca", "O", "O", "O", "Ca", "Ca", "Ca", "O", "O", "O", "Ca", "Ca", "Ca", "O", "O", "O", "Al", "Al", "Al", "Al", "Ni", "Ni", "Ni", "Ni", "Al", "Al", "Al", "Al", "Ni", "Ni", "Ni", "Ni", "Al", "Al", "Al", "Al", "Ni", "Ni", "Ni", "Ni", "Al", "Al", "Al", "Al", "Ni", "Ni", "Ni", "Ni"], "positions_angstrom": [[-1.693, 7.17, 5.5], [1.687, 2.391, 5.5], [-1.693, 2.391, 5.5], [-1.689, 4.779, 5.531], [-5.069, 4.779, 5.531], [1.691, 4.779, 5.531], [-3.379, 4.778, 7.042], [-3.379, 9.558, 7.042], [0.001, 4.778, 7.042], [-3.38, 7.17, 7.043], [-0.001, 2.39, 7.043], [-0.001, 7.17, 7.043], [-1.69, 7.17, 8.796], [1.69, 2.39, 8.796], [-1.69, 2.39, 8.796], [-1.69, 4.78, 8.796], [-5.07, 4.78, 8.796], [1.69, 4.78, 8.796], [-3.387, 4.77, 10.459], [-6.755, 4.795, 10.46], [-0.002, 4.782, 10.56], [-3.382, 7.172, 10.446], [-0.01, 2.434, 10.522], [0.003, 7.131, 10.521], [-1.762, 7.306, 12.075], [1.759, 2.259, 12.076], [-1.693, 2.394, 12.144], [-1.866, 4.794, 12.243], [-5.072, 4.784, 12.021], [1.861, 4.778, 12.239], [-0.776, 7.208, 14.775], [-4.341, 9.498, 14.01], [0.949, 9.633, 14.009], [-2.619, 11.937, 14.774], [-1.697, 9.57, 14.34], [1.682, 7.181, 14.81], [-3.386, 7.177, 14.656], [-0.008, 4.792, 14.74], [-2.518, 8.428, 16.52], [0.82, 5.963, 16.644], [-0.884, 10.718, 16.52], [2.537, 8.404, 16.642], [0.033, 8.421, 16.64], [-3.434, 10.727, 16.641], [-1.76, 5.97, 16.595], [-5.019, 8.396, 16.592], [-0.856, 7.184, 18.585], [-4.236, 9.574, 18.585], [0.834, 9.574, 18.585], [-2.546, 11.964, 18.585], [-1.701, 9.574, 18.585], [1.678, 7.184, 18.585], [-3.391, 7.184, 18.585], [-0.011, 4.794, 18.585], [-2.546, 8.379, 20.605], [0.834, 5.989, 20.605], [-0.856, 10.769, 20.605], [2.523, 8.379, 20.605], [-0.011, 8.379, 20.605], [-3.391, 10.769, 20.605], [-1.701, 5.989, 20.605], [-5.081, 8.379, 20.605]]}, "structure_relaxed_by_DFT": {"cell_angstrom": [[3.38, 4.78, 0.0], [-6.76, 4.78, 0.0], [0.0, 0.0, 26.105]], "elements": ["Ca", "Ca", "Ca", "O", "O", "O", "Ca", "Ca", "Ca", "O", "O", "O", "Ca", "Ca", "Ca", "O", "O", "O", "Ca", "Ca", "Ca", "O", "O", "O", "Ca", "Ca", "Ca", "O", "O", "O", "Al", "Al", "Al", "Al", "Ni", "Ni", "Ni", "Ni", "Al", "Al", "Al", "Al", "Ni", "Ni", "Ni", "Ni", "Al", "Al", "Al", "Al", "Ni", "Ni", "Ni", "Ni", "Al", "Al", "Al", "Al", "Ni", "Ni", "Ni", "Ni"], "positions_angstrom": [[-1.693, 7.17, 5.5], [1.687, 2.391, 5.5], [-1.693, 2.391, 5.5], [-1.689, 4.779, 5.531], [-5.069, 4.779, 5.531], [1.691, 4.779, 5.531], [-3.379, 4.778, 7.042], [-3.379, 9.558, 7.042], [0.001, 4.778, 7.042], [-3.38, 7.17, 7.043], [-0.001, 2.39, 7.043], [-0.001, 7.17, 7.043], [-1.69, 7.17, 8.796], [1.69, 2.39, 8.796], [-1.69, 2.39, 8.796], [-1.69, 4.78, 8.796], [-5.07, 4.78, 8.796], [1.69, 4.78, 8.796], [-3.386, 4.77, 10.453], [-6.756, 4.792, 10.453], [-0.001, 4.781, 10.575], [-3.38, 7.171, 10.426], [-0.008, 2.431, 10.503], [0.006, 7.131, 10.503], [-1.76, 7.31, 12.053], [1.758, 2.251, 12.054], [-1.691, 2.393, 12.125], [-1.885, 4.798, 12.219], [-5.071, 4.781, 11.974], [1.879, 4.767, 12.217], [-0.776, 7.191, 14.762], [-4.365, 9.496, 14.01], [0.974, 9.632, 14.01], [-2.621, 11.941, 14.76], [-1.695, 9.565, 14.357], [1.681, 7.174, 14.796], [-3.386, 7.175, 14.653], [-0.006, 4.789, 14.75], [-2.509, 8.423, 16.491], [0.819, 5.963, 16.624], [-0.891, 10.715, 16.492], [2.541, 8.394, 16.621], [0.041, 8.422, 16.623], [-3.441, 10.717, 16.626], [-1.766, 5.958, 16.585], [-5.012, 8.398, 16.583], [-0.856, 7.18, 18.557], [-4.236, 9.57, 18.557], [0.834, 9.57, 18.557], [-2.546, 11.96, 18.557], [-1.701, 9.57, 18.557], [1.679, 7.18, 18.557], [-3.391, 7.18, 18.557], [-0.011, 4.79, 18.557], [-2.546, 8.375, 20.577], [0.834, 5.985, 20.577], [-0.856, 10.765, 20.577], [2.524, 8.375, 20.577], [-0.011, 8.375, 20.577], [-3.391, 10.765, 20.577], [-1.701, 5.985, 20.577], [-5.081, 8.375, 20.577]]}, "run_times": ["search of a film's placings with PET-MAD (62 atoms): 35 s on 16 vCPUs (Intel Xeon).", "r²SCAN+rVV10 relaxation of a slab, 5 runs (30 to 62 atoms): 52 to 170 s each on 16 vCPUs (AMD EPYC, Intel Xeon).", "r²SCAN+rVV10 levels of a slab (62 atoms): 20 s on 16 vCPUs (AMD EPYC)."]}